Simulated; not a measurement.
{"formula": "CeNbO4", "space_group": "C2/c", "property": "magnetic ordering temperature, exchange couplings and magnons", "method": {"name": "r²SCAN+U (U = 1 eV on Ce) fit to collinear orders' energies, with a classical Monte Carlo", "program": "The DFT code and UppASD 6.0.2", "known_error": "Our tests had too few crystals with such spins to give its error."}, "notes": ["These values belong to the calculated collinear order, which may well not be the real one, and another order would have others.", "The couplings are from the energies of collinear orders, with the relaxed crystal held. 16 runs were made, in cells of up to 24 atoms. The k-meshes have 30 to 60 points.", "The Curie–Weiss temperature is much rougher than an ordering temperature, and can have the wrong sign where couplings compete.", "With the same couplings, quantum spins S would have mean-field and Curie–Weiss temperatures (S + 1)/S times as large as these classical ones.", "With a U the couplings and magnons may still be too strong. Classical spins order too low, which can hide that in the temperature.", "The remaining notes are on the crystal's structure and ground state.", "In our tests on UO₂, CeO₂ and CeF₃, the gap in r²SCAN+U was about 1 to 3 eV too narrow (against the measured gaps in Chen and Kaltsoyannis, J. Phys. Chem. C 126, 11426, 2022; Lukens et al., Chemical Science, 2023; and Itoh et al., Journal of Luminescence, 2009).", "r²SCAN+U can choose the wrong magnetic order, or give one to a crystal that really has none."], "caution": "The crystal's structure or ground state is in some doubt; see the notes after the results.", "values": {"curie_temperature_K": null}, "structure": {"cell": {"a": 7.322, "b": 11.452, "c": 5.206, "beta": 131.24}, "sites": [["Ce", "4e", 0, 0.1292, 0.25], ["Nb", "4e", 0, 0.6055, 0.25], ["O", "8f", 0.1519, 0.2946, 0.6617], ["O", "8f", 0.2388, 0.4666, 0.1856]], "relaxed_in": "r²SCAN+U (U = 1 eV on Ce)", "starting_structure": "a measured one from the Crystallography Open Database"}, "ground_state": {"method": "r²SCAN+U", "program": "dft", "energy_above_hull_meV_per_atom": 0, "magnetic_order": "ferromagnetic", "kind_of_order_is_decided_in_this_method": false}, "notes_on_the_results": {"notes": ["Because of the f moments of Ce, none of the figures below is given as a value.", "They are fitted to E = −Σ J e·e over pairs of unit vectors, so a positive J favours parallel spins. There are 7 couplings, out to 6.8 Å, which take in those of longer bonds. Of the couplings, 2 are too small to tell from none, and taken as none. The fit has no separate term for one bond within that reach. The fit misses the energies by 0.00 meV per spin, where those energies span 0.40 meV per spin. The spins are Ce 1.0 μB, by the orders' net moments. Spin–orbit coupling is left out, and the functional describes the f moments of Ce badly, so what follows may be far from the truth.", "The chief couplings in meV, each with the first atom's number of such neighbours: Ce–Ce +0.11 (2 at 3.91 Å), +0.10 (2 at 3.94 Å), 0.00 (2 at 5.21 Å), −0.02 (2 at 5.52 Å), −0.01 (2 at 6.36 Å).", "All of one atom's couplings add up to: Ce +0.34 meV.", "Cooled in UppASD, the model ends in a spiral with a period of about 46 Å, under 0.01 meV per spin below this order. That gain is only 0.2% of the cooled state's energy. In that state the Ce–Ce pairs at 3.91 Å that are parallel in this order have a mean cosine of +0.94, and the Ce–Ce pairs at 5.52 Å that are parallel in this order have a mean cosine of +0.77. That is so near to this order that it counts as the same.", "In a classical Monte Carlo (UppASD) it orders at 0.61 K, against 1.3 K in mean field. The Curie–Weiss temperature is +1.3 K.", "Magnons, by UppASD's linear spin-wave theory without anisotropy: their band is 1.6 meV wide, and some spins twist almost freely, at least in one direction, so no stiffness is given for the long waves.", "The remaining notes are on the crystal's structure and ground state.", "The magnetic order is undecided, since the lowest states are too close to rank with confidence.", "The gap depends on the order: in r²SCAN+U and on the same k-points, another state, with opposed spins and no net moment, has a gap that is 0.08 eV wider."]}, "run_times": {"this_property": ["r²SCAN+U single point, 8 runs (spin-polarised): from 43 s (12 atoms, 60 k-points) to 2.5 min (24 atoms, 30 k-points) on 4 vCPUs (AMD EPYC), summing to 13 min.", "r²SCAN+U single point, 8 runs (24 atoms, spin-polarised): from 24 s to 42 s (both of those: 30 k-points) on 16 vCPUs (AMD EPYC), summing to 4.7 min.", "UppASD, classical Heisenberg Monte Carlo temperature scan with the model's ground state and spin waves (2 spins and 10 couplings per cell, supercells of some thousands of spins): 4.5 min on 16 vCPUs (AMD EPYC).", "Together these used 3.3 vCPU-hours."]}}